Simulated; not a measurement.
{"formula": "C22H30MgO10", "space_group": "P-1", "property": "relaxed structure and formation energy", "method": {"name": "r²SCAN+rVV10", "program": "dft", "known_error": "On molecular and organic crystals with hydrogen in our tests, none with a Hubbard U, it put 14 formation energies 0.1 eV per atom below their measured enthalpies, and made volumes 5% too small, on average. Its competing phases and elements may have used any of our builds. Put on one zero, their energies agreed within 0.13 meV per atom in nine of ten, but about one magnetic run in fifty ended in another state."}, "notes": ["DFT took every step of the relaxation. No distortion of lower symmetry was looked for, except any that an order of spins or orbitals brings, so the crystal may be unstable against one.", "The hull is built from a list of measured and predicted phases of these elements, in the same method. Most of those were relaxed by a learned potential and then loosely by DFT, which in a few left the potential's cell as it was.", "The formation energy leaves out zero-point energy, which matters with so much hydrogen.", "The cohesive energy is relative to free atoms, and not to free molecules.", "An organic compound can lie far above the hull and still keep, since its bonds change only over high barriers.", "The groups are judged by their atoms' distances, and leave out bonds to metals.", "A label such as H1 counts that element's sites, in the structure's order.", "The formation energy is relative to hcp Mg, H₂ molecules, graphite and O₂ molecules.", "Our list of phases has no other structure of this formula, so none was compared.", "In a crystal of molecules, the gap in r²SCAN+rVV10 was typically 35 to 45% narrower than by G₀W₀ in our tests."], "structure": {"cell": {"a": 8.09, "b": 8.243, "c": 9.313, "alpha": 100.71, "beta": 90.97, "gamma": 114.49}, "sites": [["Mg", "1a", 0, 0, 0], ["H", "2i", 0.0092, 0.683, 0.4931], ["H", "2i", 0.0117, 0.1545, 0.5987], ["H", "2i", 0.0296, 0.2239, 0.2594], ["H", "2i", 0.1047, 0.5879, 0.8846], ["H", "2i", 0.167, 0.9338, 0.7596], ["H", "2i", 0.1461, 0.5849, 0.6985], ["H", "2i", 0.2068, 0.875, 0.4695], ["H", "2i", 0.2085, 0.45, 0.7956], ["H", "2i", 0.3119, 0.1915, 0.5938], ["H", "2i", 0.3933, 0.3121, 0.874], ["H", "2i", 0.3769, 0.5964, 0.05], ["H", "2i", 0.4428, 0.4758, 0.1599], ["H", "2i", 0.5118, 0.7863, 0.522], ["H", "2i", 0.4693, 0.4107, 0.5753], ["H", "2i", 0.4805, 0.8243, 0.8557], ["C", "2i", 0.0719, 0.7742, 0.419], ["C", "2i", 0.0793, 0.658, 0.2687], ["C", "2i", 0.1067, 0.5016, 0.7811], ["C", "2i", 0.1333, 0.7913, 0.1657], ["C", "2i", 0.2251, 0.5959, 0.3003], ["C", "2i", 0.319, 0.9244, 0.1813], ["C", "2i", 0.3725, 0.0849, 0.1241], ["C", "2i", 0.4236, 0.7141, 0.2876], ["C", "2i", 0.4608, 0.902, 0.2595], ["C", "2i", 0.4538, 0.2745, 0.5809], ["C", "2i", 0.4657, 0.6117, 0.1461], ["O", "2i", 0.0094, 0.7879, 0.0824], ["O", "2i", 0.0439, 0.9029, 0.7889], ["O", "2i", 0.186, 0.451, 0.3374], ["O", "2i", 0.272, 0.1325, 0.0564], ["O", "2i", 0.3834, 0.9736, 0.7062]], "relaxed_in": "r²SCAN+rVV10", "before_relaxation": {"source": "a measured one from the Crystallography Open Database", "space_group": "P-1", "cell": {"a": 8.279, "b": 8.724, "c": 9.245, "alpha": 97.16, "beta": 94.15, "gamma": 116.29}, "sites": [["Mg", "1a", 0, 0, 0], ["H", "2i", 0.0205, 0.6563, 0.4791], ["H", "2i", 0.0242, 0.2132, 0.6032], ["H", "2i", 0.033, 0.202, 0.255], ["H", "2i", 0.087, 0.5668, 0.8936], ["H", "2i", 0.133, 0.9, 0.789], ["H", "2i", 0.1399, 0.5849, 0.7313], ["H", "2i", 0.1821, 0.8366, 0.457], ["H", "2i", 0.1926, 0.4664, 0.8241], ["H", "2i", 0.3411, 0.1811, 0.5465], ["H", "2i", 0.3692, 0.2994, 0.8162], ["H", "2i", 0.4368, 0.6148, 0.0824], ["H", "2i", 0.4764, 0.5151, 0.2035], ["H", "2i", 0.4817, 0.8018, 0.5234], ["H", "2i", 0.4923, 0.3675, 0.5254], ["H", "2i", 0.4997, 0.8493, 0.8651], ["C", "2i", 0.0633, 0.7411, 0.4128], ["C", "2i", 0.0813, 0.6509, 0.2619], ["C", "2i", 0.1009, 0.5059, 0.8026], ["C", "2i", 0.1339, 0.7914, 0.1664], ["C", "2i", 0.227, 0.5961, 0.2911], ["C", "2i", 0.3225, 0.9182, 0.1792], ["C", "2i", 0.3733, 0.0753, 0.1222], ["C", "2i", 0.4283, 0.7197, 0.2962], ["C", "2i", 0.4649, 0.8938, 0.2539], ["C", "2i", 0.4718, 0.2544, 0.549], ["C", "2i", 0.4996, 0.6292, 0.1809], ["O", "2i", 0.0084, 0.7994, 0.0897], ["O", "2i", 0.0331, 0.9065, 0.7929], ["O", "2i", 0.1866, 0.4481, 0.3159], ["O", "2i", 0.2749, 0.1274, 0.0584], ["O", "2i", 0.3741, 0.9878, 0.7188]]}}, "values": {"formation_energy_eV_per_atom": -0.467, "energy_above_hull_meV_per_atom": 152, "cohesive_energy_eV_per_atom": 4.75, "band_gap_eV": 3.43, "gap_is_direct": false, "least_direct_gap_eV": 3.44, "density_g_per_cm3": 1.44, "volume_Å3_per_atom": 8.77, "magnetic_order": "none", "covalent_groups_of_non_metals_per_formula_unit": {"C11H13O4": 2, "H2O": 2}, "dimensions_of_bonding": 0, "is_polar": false, "nearest_neighbours_Å": {"H–O": 0.97, "H–C": 1.09, "C–O": 1.22, "C–C": 1.42, "Mg–O": 2.02}, "neighbours": {"Mg": "6 O (2 at 2.02, 2 at 2.06 and 2 at 2.08 Å) [MgO₆ octahedron, angles 86 to 94°]", "H1, H2, H4, H6, H7, H8, H9, H10, H11, H12, H13, H14 and H15": "1 C at 1.09 to 1.10 Å", "H3": "1 O at 0.97 Å, facing 1 O at 1.77 Å (O–H···O 173°)", "H5": "1 O at 0.98 Å, facing 1 O at 1.74 Å (O–H···O 176°)", "C1, C3, C10 and C11": "3 H at 1.09 Å and 1 C at 1.52 to 1.56 Å", "C2 and C8": "4 C at 1.51 to 1.56 Å", "C4, C5 and C9": "1 O at 1.22 to 1.24 Å and 2 C at 1.43 to 1.53 Å", "C6": "3 C (1 at 1.42, 1 at 1.43 and 1 at 1.44 Å)", "C7": "1 H at 1.10 Å, 1 O at 1.25 Å and 1 C at 1.42 Å (O–C–C 127°)", "O1 and O4": "1 C at 1.24 to 1.25 Å and 1 Mg at 2.02 to 2.06 Å", "O2": "2 H at 0.97 and 0.98 Å (106° apart) and 1 Mg at 2.08 Å", "O3 and O5": "1 C at 1.22 to 1.24 Å"}, "lowest_mixture_of_other_formulas": [{"formula": "H2O", "space_group": "R-3", "share_of_atoms": 0.381, "formation_energy_eV_per_atom": -1.067, "structure_is_from": "the Materials Project"}, {"formula": "C", "share_of_atoms": 0.302}, {"formula": "CH4", "space_group": "I-43m", "share_of_atoms": 0.238, "formation_energy_eV_per_atom": -0.258, "structure_is_from": "the Materials Project"}, {"formula": "Mg(OH)2", "space_group": "P-3m1", "share_of_atoms": 0.079, "formation_energy_eV_per_atom": -1.908, "structure_is_from": "the Materials Project"}], "energy_above_that_mixture_meV_per_atom": 152}, "measured": ["Measured at 173 K: a = 8.279 Å, b = 8.724 Å, c = 9.245 Å, α = 97.16°, β = 94.15° and γ = 116.29° (Bernat et al., Organic & Biomolecular Chemistry, 2008; COD 7150821). The relaxed volume is 6.1% smaller. In the measured cell, the relaxed fractional coordinates put the farthest atom 0.65 Å from its measured place."], "notes_on_the_results": {"notes": ["Its volume ends 6% smaller than in the measured structure from which it began. The calculation leaves out thermal and zero-point expansion.", "The strongest bonds, judged by their lengths, form separate MgH₃₀C₂₂O₁₀ groups, and the shortest contact between those is H–O at 1.74 Å. Between atoms other than H it is O–O at 2.72 Å.", "Started from a learned potential's guess instead, DFT ends with 52 of the 63 atoms over 0.15 Å from the places that are given, by up to 0.95 Å for H, in a cell that is strained by up to 6%. That is 11 meV higher for all 63 atoms together, though on another k-mesh.", "No moments survive from a start with parallel spins.", "The band gap is indirect, from a point near k = (−0.26, 0.57, 0.11) to the zone-boundary point k = (0, 0.5, 0). At their nearest, the two edges' k-points lie 0.21 Å⁻¹ apart. The least direct gap lies at the zone-boundary point k = (0, 0.5, 0). Here k is in the reciprocal axes of the conventional cell."]}, "run_times": {"relaxation_and_ground_state": ["The learned potential PET-MAD, first guess at the structure, which DFT may not use (63 atoms): 48 s on 4 vCPUs (AMD EPYC).", "r²SCAN+rVV10 single point, 2 runs (63 atoms, 18 k-points, spin-polarised): 12 to 13 s each on 16 vCPUs (AMD EPYC).", "r²SCAN+rVV10 relaxation, 6 runs (63 atoms): from 9 s (18 k-points, 2 steps) to 37 s (18 k-points, 16 steps) on 16 vCPUs (AMD EPYC), summing to 2.9 min.", "r²SCAN+rVV10 single point with band energies, 2 runs (63 atoms, 18 k-points): 19 s (bands at 52 k-points) and 28 s (bands at 107 k-points) on 16 vCPUs (AMD EPYC).", "Together these used 69 vCPU-minutes."]}}